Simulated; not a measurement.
{"formula": "La2NiPd3Al4", "space_group": "P-4m2", "property": "plasma frequency and Fermi velocity", "method": {"name": "r²SCAN", "program": "The DFT code and BoltzTraP2 26.3.1", "known_error": "In our tests on 28 metals, its plasma frequencies missed the measured ones by 13% in the median and were mostly too high, most of all in the magnets Fe and FeSn, at 1.7 and 2.6 times the measured."}, "notes": ["BoltzTraP2 interpolated the bands from 1680 irreducible k-points. The sums over the Fermi surface are at 300 K, without spin–orbit coupling. The plasma frequency is Drude's, unscreened. All electrons are taken to have one mean free path λ, which isn't calculated. Correlations that make electrons heavier are left out."], "structure": {"cell": {"a": 4.394, "c": 9.984}, "sites": [["La", "2g", 0, 0.5, 0.2418], ["Ni", "1a", 0, 0, 0], ["Pd", "1b", 0.5, 0.5, 0], ["Pd", "2g", 0, 0.5, 0.632], ["Al", "1c", 0.5, 0.5, 0.5], ["Al", "1d", 0, 0, 0.5], ["Al", "2g", 0, 0.5, 0.886]], "relaxed_in": "r²SCAN", "starting_structure": "a calculated one from the Alexandria database"}, "values": {"plasma_frequency_eV": 4.1, "rms_fermi_velocity_1e5_m_per_s": 4.24, "resistivity_times_mean_free_path_1e-16_ohm_m2": 13.4, "lowest_plasma_frequency_eV": 2.69, "highest_plasma_frequency_eV": 4.65, "resistivity_times_mean_free_path_along_best_axis_1e-16_ohm_m2": 10.3, "resistivity_times_mean_free_path_along_worst_axis_1e-16_ohm_m2": 33.3}, "ground_state": {"method": "r²SCAN", "program": "dft", "energy_above_hull_meV_per_atom": 50, "magnetic_order": "none"}, "notes_on_the_results": {"notes": ["The plasma frequency is 4.65 eV in the ab plane and 2.69 along c, with a root mean square of 4.10. On their own k-mesh, these sums have 0.69 states per eV and atom at the Fermi level.", "The resistivity times λ is 10.3 × 10⁻¹⁶ Ω m² in the ab plane and 33.3 along c, with a harmonic mean of 13.4."]}, "run_times": {"this_property": ["r²SCAN single point with band energies (10 atoms, 256 k-points, bands at 50 k-points): 24 s on 4 vCPUs (AMD EPYC).", "r²SCAN single point with band energies, 9 runs (10 atoms, 256 k-points): from 14 s (bands at 126 k-points) to 41 s (bands at 840 k-points) on 16 vCPUs (AMD EPYC), summing to 3.6 min.", "BoltzTraP2, band interpolation and Boltzmann transport, 5 runs (10 atoms, 8 bands): from 5 s (50 irreducible k-points) to 26 s (1,680 irreducible k-points) on 4 vCPUs (AMD EPYC), summing to 49 s.", "Together these used 62 vCPU-minutes."]}}